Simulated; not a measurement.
{"formula": "Mg3Hf2ZrN6", "space_group": "C2/m", "property": "Seebeck coefficient against doping and temperature", "of": {"carriers": "holes"}, "method": {"name": "Boltzmann equation at a constant relaxation time, on r²SCAN's bands with spin–orbit coupling", "program": "The DFT code and BoltzTraP2 26.3.1", "known_error": "In our only tests with gaps over 1 eV in r²SCAN, on three oxides and TiCoSb, whose gaps reach 2.2 eV, it fell short of all 14 measured coefficients, typically by a third."}, "notes": ["BoltzTraP2 interpolated the bands from 625 k-points that symmetry leaves distinct, and misses further points near the edges by about 2 meV.", "Each mass is that of one parabolic band with as many holes and the same conductivity or Seebeck coefficient.", "The values without an axis are for grains of all orientations side by side. In so low a symmetry the axes are the conductivity's principal ones, which are found anew at each doping and temperature.", "While one sign of carrier conducts, the coefficient depends on how the relaxation time changes with energy, and not on its length. The second set of values has scattering in proportion to the density of states, which in doped crystals missed measurements by more, nearly always falling short, and sometimes had the wrong sign.", "Doping only moves the Fermi level in the static crystal's bands, which is crude at 10²¹ per cm³. Phonon drag and polarons are left out, and whether the crystal can be so doped or so heated isn't calculated.", "The remaining notes are on the crystal's structure and ground state.", "The gap in r²SCAN is typically 20 to 30% too narrow, by our tests."], "caution": "Some of these results are doubtful; see the notes after them.", "values": {"net_doping_per_cm3": [1e+18, 1e+19, 1e+20, 1e+21], "seebeck_coefficient_microvolt_per_K": {"300 K": [566, 375, 215, 81], "600 K": [703, 505, 313, 139], "900 K": [760, 563, 366, 180]}, "seebeck_coefficient_with_scattering_by_density_of_states_microvolt_per_K": {"300 K": [415, 224, 81, 61], "600 K": [580, 384, 207, 99], "900 K": [666, 472, 283, 130]}, "seebeck_coefficient_by_axis_microvolt_per_K": {"best conducting": {"300 K": [536, 346, 259, 70], "600 K": [713, 514, 316, 120], "900 K": [747, 550, 352, 156]}, "second": {"300 K": [536, 345, 192, 88], "600 K": [697, 500, 310, 150], "900 K": [767, 570, 375, 193]}, "third": {"300 K": [649, 452, 192, 89], "600 K": [697, 500, 311, 150], "900 K": [766, 570, 374, 192]}}, "conductivity_over_relaxation_time_1e18_per_ohm_m_s": {"300 K": [0.032, 0.31, 2.8, 25], "600 K": [0.027, 0.27, 2.6, 25], "900 K": [0.025, 0.25, 2.5, 25]}, "conductivity_over_relaxation_time_by_axis_1e18_per_ohm_m_s": {"best conducting": {"300 K": [0.035, 0.34, 2.9, 32], "600 K": [0.03, 0.3, 3.0, 29], "900 K": [0.028, 0.28, 2.8, 26]}, "second": {"300 K": [0.035, 0.34, 2.8, 21], "600 K": [0.025, 0.25, 2.4, 23], "900 K": [0.024, 0.24, 2.4, 24]}, "third": {"300 K": [0.025, 0.26, 2.8, 21], "600 K": [0.025, 0.25, 2.4, 23], "900 K": [0.024, 0.24, 2.4, 24]}}, "undoped_seebeck_coefficient_microvolt_per_K": {"900 K": -426}, "undoped_seebeck_coefficient_with_scattering_by_density_of_states_microvolt_per_K": {"900 K": -737}, "undoped_seebeck_coefficient_by_axis_microvolt_per_K": {"best conducting": {"900 K": -464}, "second": {"900 K": -463}, "third": {"900 K": -347}}, "undoped_conductivity_over_relaxation_time_1e18_per_ohm_m_s": {"900 K": 0.0014}, "undoped_conductivity_over_relaxation_time_by_axis_1e18_per_ohm_m_s": {"best conducting": {"900 K": 0.0014}, "second": {"900 K": 0.0014}, "third": {"900 K": 0.0013}}, "undoped_carriers_of_each_sign_per_cm3": {"900 K": 1.4e+16}, "fermi_level_below_the_valence_band_top_eV": {"300 K": [-0.09, -0.03, 0.04, 0.16], "600 K": [-0.26, -0.14, -0.02, 0.15], "900 K": [-0.46, -0.28, -0.1, 0.12]}, "conductivity_mass_in_electron_masses": {"300 K": [0.88, 0.9, 0.99, 1.1], "600 K": [1.1, 1.1, 1.1, 1.1], "900 K": [1.1, 1.1, 1.1, 1.1]}, "seebeck_mass_in_electron_masses": {"300 K": [1.8, 1.8, 2.4, 2.8], "600 K": [2.5, 2.5, 2.6, 2.7], "900 K": [2.6, 2.6, 2.7, 2.7]}, "highest_power_factor_over_relaxation_time_1e10_W_per_m_K2_s": {"300 K": 18, "600 K": 48, "900 K": 80}, "doping_at_that_power_factor_per_cm3": {"300 K": 4e+20, "600 K": 1e+21, "900 K": 1e+21}, "seebeck_coefficient_at_that_power_factor_microvolt_per_K": {"300 K": 127, "600 K": 139, "900 K": 180}, "gap_of_these_bands_eV": 1.5}, "structure": {"cell": {"a": 5.529, "b": 9.576, "c": 5.443, "beta": 109.79}, "sites": [["Mg", "2a", 0, 0, 0], ["Mg", "4g", 0, 0.333, 0], ["Hf", "4h", 0, 0.1667, 0.5], ["Zr", "2d", 0, 0.5, 0.5], ["N", "4i", 0.2437, 0, 0.7377], ["N", "8j", 0.2468, 0.3322, 0.7372]], "relaxed_in": "r²SCAN", "starting_structure": "a calculated one from the Alexandria database"}, "ground_state": {"method": "r²SCAN", "program": "dft", "energy_above_hull_meV_per_atom": 13, "magnetic_order": "none"}, "notes_on_the_results": {"notes": ["The bands have a gap of 1.50 eV, against a gap of 1.52 eV without spin–orbit coupling.", "Within 0.3 eV of their top, the valence bands have maxima at Γ (one valley), at Γ (one valley, 0.06 eV lower) and at Γ (one valley, 0.15 eV lower).", "The undoped values hang on the gap, and the coefficient above all on the assumption that electrons and holes have the same relaxation time. At 900 K they hold only for a perfect crystal, since a real one's defects can outnumber so few carriers. At 300 and 600 K the gap is too wide for the sums to give them.", "The highest power factor is sought among the dopings of 10¹⁷ to 10²¹ per cm³ that give the coefficient the carriers' own sign, and leave the Fermi level within 0.5 eV of the gap. At 600 and 900 K it is still rising at one of those limits."]}, "run_times": {"this_property": ["r²SCAN+SOC single point with band energies, 3 runs (12 atoms, 80 k-points): from 25 s (bands at 94 k-points) to 52 s (bands at 305 k-points) on 16 vCPUs, summing to 1.8 min.", "BoltzTraP2, band interpolation and Boltzmann transport (12 atoms, 9 bands, 625 irreducible k-points): 8 s on 4 vCPUs (Intel Xeon).", "BoltzTraP2, band interpolation and search for valleys (12 atoms, 9 bands, 625 irreducible k-points): 5 s on 4 vCPUs (Intel Xeon).", "Together these used 29 vCPU-minutes."]}}